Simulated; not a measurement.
{"material": "amorphous Si₉₁Ca₉ oxynitride with 29% N", "nominal_atomic_percent": {"Ca": 3.37, "N": 18.13, "O": 44.39, "Si": 34.11}, "how_its_cells_were_made": "The learned potential PET-MAD-S 1.6 cooled 6 melts of about 99 atoms (starting temperature 3700 to 4300 K) at 81 to 95 K/ps, with its pressure corrected to DFT's, to 45% of their starting temperature, and then to 300 K in a few ps. VASP, in r²SCAN+rVV10 without spin, then relaxed each glass's atoms and volume at 0 K. Springs kept the hot anions from pairing. So fast a quench leaves more disorder than a real glass has, and the composition may really crystallise or unmix.", "cell": "Number 6 of 6. One cell's values scatter about the glass's.", "atoms_in_the_cell": {"Ca": 3, "N": 18, "O": 44, "Si": 34}, "structure": {"method": "A learned potential's quench, last relaxed in r²SCAN+rVV10 by our DFT code.", "cubic_cell_side_angstrom": 10.684, "positions_angstrom": {"Ca": [[8.46, 0.86, 3.54], [4.85, 9.44, 0.96], [6.45, 6.43, 4.1]], "N": [[2.64, 2.26, 0.94], [10.41, 7.5, 5.55], [0.89, 10.65, 1.21], [6.46, 7.91, 1.84], [5.55, 2.7, 5.71], [7.51, 8.57, 5.79], [5.64, 7.65, 7.47], [5.28, 4.52, 3.69], [6.25, 0.51, 10.51], [7.63, 9.51, 8.57], [9.16, 4.89, 9.18], [9.92, 4.46, 6.34], [9.63, 4.38, 1.44], [3.87, 5.57, 8.1], [0.36, 5.72, 3.99], [9.23, 1.73, 5.59], [5.26, 2.83, 1.38], [8.85, 9.83, 1.79]], "O": [[1.07, 0.73, 6.13], [4.93, 6.52, 10.68], [10.47, 6.45, 0.25], [1.54, 8.19, 0.56], [3.57, 2.52, 3.63], [3.07, 10.43, 10.27], [9.71, 9.98, 4.89], [7.71, 3.45, 7.38], [9.52, 1.67, 1.5], [0.77, 3.86, 10.25], [7.52, 2.96, 2.6], [1.36, 1.43, 9.48], [7.65, 2.9, 0.07], [3.65, 1.17, 6.77], [6.23, 1.24, 7.86], [3.55, 8.04, 9.57], [6.47, 5.31, 8.72], [6.04, 5.27, 6.23], [2.97, 9.01, 2.54], [10.15, 2.64, 8.29], [4.95, 9.95, 8.6], [8.54, 7.82, 3.58], [9.54, 0.18, 10.02], [2.92, 10.01, 5.04], [9.88, 10.33, 7.46], [7.88, 4.02, 4.87], [1.51, 4.43, 2.03], [2.4, 7.49, 4.5], [6.94, 9.86, 3.54], [6.7, 5.25, 1.62], [3.32, 4.22, 5.71], [7.65, 6.77, 10.46], [4.94, 8.43, 4.42], [3.11, 4.94, 10.67], [2.47, 9.72, 7.69], [0.5, 8.46, 2.97], [8.31, 7.04, 7.86], [1.73, 6.53, 9.31], [4.29, 0.44, 2.18], [10.36, 8.5, 9.28], [2.0, 3.56, 7.92], [5.67, 10.65, 5.67], [1.5, 5.79, 6.61], [10.22, 3.31, 3.74]], "Si": [[7.17, 8.21, 7.47], [2.51, 0.06, 6.42], [0.69, 7.49, 10.06], [3.47, 9.48, 8.94], [6.79, 3.82, 6.08], [10.14, 0.43, 6.07], [7.87, 6.03, 9.06], [6.35, 6.63, 0.77], [9.83, 0.12, 0.93], [0.11, 5.79, 5.77], [10.1, 4.95, 10.59], [2.01, 0.84, 0.18], [6.29, 2.03, 0.31], [5.27, 1.27, 6.55], [7.76, 8.79, 2.44], [6.37, 10.66, 8.92], [3.34, 8.76, 4.13], [2.71, 4.82, 7.09], [3.45, 6.33, 9.68], [2.16, 3.88, 0.67], [6.23, 9.37, 4.93], [5.45, 6.03, 7.62], [1.46, 9.14, 1.84], [9.08, 8.45, 5.03], [8.62, 3.02, 1.39], [0.09, 4.53, 2.81], [6.11, 3.95, 2.39], [9.21, 3.87, 7.8], [9.37, 3.31, 5.14], [0.95, 2.83, 8.85], [4.37, 3.52, 4.67], [3.92, 1.95, 2.13], [0.8, 7.37, 4.13], [9.34, 9.75, 8.86]]}}, "density": {"method": "The volume that VASP's r²SCAN+rVV10 gave after the learned potential's quench.", "known_error": "It was 4% from the measured density (root mean square) in 45 oxide glasses and dense films.", "g_per_cm3": 2.77}, "thermal_conductivity": {"method": "Calculated by the harmonic theory of Allen and Feldman, in r²SCAN+rVV10 without spin, by our plane-wave PAW DFT code. That relaxed the cell's atoms again at its volume, to 0.003 eV/Å, and found its force constants by perturbation theory, at 500 eV and Γ. They were interpolated to 4×4×4 wavevectors, with the long-ranged forces of the Born charges. A mode's diffusivity sums its couplings to the others by the heat flux, and we gave that sum's delta function a Gaussian's standard deviation of 1.6 meV, which is four spacings of the lower half of the modes. The modes have Bose–Einstein statistics, and the structure is frozen at every temperature. Anharmonicity, the long free paths of sound waves, any electrons' heat and a film's interfaces are left out.", "known_error": "It usually reads low, and it failed its check on films. For about 55 bulk oxide glasses at room temperature, it gave a median 0.8 of the measured value, and 0.65 to 1.1 for eight in ten. About a quarter of those were measured as diffusivities, which we multiplied by our own heat capacities. For 19 oxide and nitride films the median was 0.8 too, but that range was 0.5 to 1.6, and it predicted the changes between one laboratory's films no better than assuming none. In–Zn and In–Ga–Zn oxides read 0.45 to 0.75, and no oxide of Hf or Zr could be checked. Other temperatures are nearly unchecked, and the cold values can be much lower still, as Si₃N₄'s was at 100 K.", "at_300_k_w_per_m_k": 1.13, "along_x_y_and_z_at_300_k_w_per_m_k": [1.16, 1.1, 1.12], "by_temperature_w_per_m_k": {"100 K": 0.476, "150 K": 0.719, "200 K": 0.897, "250 K": 1.03, "300 K": 1.13, "400 K": 1.26, "500 K": 1.34, "600 K": 1.39}}, "dielectric_response": {"method": "Perturbation theory in r²SCAN+rVV10 by our DFT code, on a shifted 2×2×2 mesh, with the ions' part from the harmonic modes at Γ. One soft mode can dominate that part in a cell.", "known_error": "These weren't themselves checked against measurements. In 356 oxide cells both constants were a median 2% above those of a method in VASP, whose static constant erred by about 25% against measured oxides. That one was 1.6 to 1.8 times too high for five of nine films with much La or Zr, and only 0.4 to 0.6 of the four highest measured constants, those of Nb₂O₅, SrTa₂O₆, LaLuO₃ and a bismuth borate.", "electronic_dielectric_constant": 2.88, "static_dielectric_constant": 6.23, "mean_born_charges_e": {"Ca": 2.35, "N": -2.14, "O": -1.82, "Si": 3.28}}, "run_times": ["r²SCAN+rVV10 relaxation, perturbation theory with a field and Allen–Feldman sums in our DFT code (99 atoms): 387 s on 16 vCPUs (Intel Xeon)."]}